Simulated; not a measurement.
{"material": "amorphous SiO₂/largely crystalline HfO₂ with an oxide layer of 50% Ga and 50% Gd", "family": "dipole layers between amorphous silica and largely crystalline hafnia", "design": {"dopant": "Ga", "codopant": "Gd", "share": 50}, "added_cations_1e14_per_cm2": {"Ga": 3.63, "Gd": 3.63}, "method": "Learned potentials made this structure. NEP89 quenched the two films, and PET-MAD relaxed them, and then, with every mass set to 25 u, melted the middle of the stack at 5000 K, held it at 3200 K for 4.5 ps, cooled it to 1400 K in 9 ps and then to 100 K, and relaxed it. r²SCAN in VASP at 420 eV (PAW, Γ point, dipole correction) then relaxed it for up to 12 steps, towards 0.12 eV/Å. Atoms tagged 0 stayed where the potentials put them, and those tagged 2 moved as one body. A threshold shift is the vacuum step of a blank, which is the same stack with a layer of HfO₂, less this stack's. The learned potential is poor for open 4f shells, so it melted Y in place of Gd, and only the DFT relaxation tells the two apart. There Gd is trivalent, with its 4f electrons held in the core, so their levels are left out of the gap. Our DFT code has no PAW file of Eu, Gd or Yb with 4f in the core, so VASP calculated these cells. The undoped ones are our DFT code's.", "check_against_measurements": "This method missed its check: for six elements, differences between mean shifts were 0.32 V off, where 0.25 was allowed and predicting no change gives 0.44. That supports a large change's direction, and not its size. The other quantities are unchecked. No measured shift was compared for Ga. Measured with Gd alone, in other stacks: about −0.35 V from a cap of unknown dose, though +0.11 V without the gate's silicon overlayer (Caraveo-Frescas et al., Applied Physics Letters, 2012).", "limits": "There is no silicon channel, gate metal or fixed charge, and the layer was put at the interface by hand. The potentials have no explicit long-range electrostatics. PET-MAD's energies favour large dipoles more than r²SCAN's do, so it probably exaggerates differences between layers. The slab's free faces can set its gap. The melt's height is fixed by an assumed volume for each oxide, which the added thickness mostly repeats.", "note": "This is one small glass. Its step scatters from glass to glass by 0.6 to 1.2 V, depending on the layer, so only the mean of many is a prediction. A state's shares are of its weight inside VASP's PAW spheres, and another division would give other shares.", "zero_of_the_shifts": "The blank only adds HfO₂ to HfO₂, which should shift nothing, yet its vacuum step lies 0.26 ± 0.05 V from that of the stack with no layer, for an unknown cause. So the zero of these shifts is unsure by about that much, and those from the blank were mostly more negative than the measured ones. This layer's mean shift is negative from the blank and positive from the stack with no layer, so the calculation doesn't show which way it moves a threshold.", "threshold_shift_of_all_cells_V": {"mean": -0.247, "standard_error": 0.072, "cells": 127, "mean_from_the_stack_with_no_layer": 0.017}, "r2SCAN": {"vacuum_step_hafnia_less_silica_eV": -0.302, "slab_gap_eV": 3.827, "highest_filled_state_shares": {"Si": 0.0, "O": 0.95, "Hf": 0.05, "Gd": 0.0, "Ga": 0.0}, "lowest_empty_state_shares": {"Si": 0.12, "O": 0.43, "Hf": 0.06, "Gd": 0.08, "Ga": 0.31}, "threshold_shift_V": -1.178, "largest_force_left_eV_per_angstrom": 0.183, "dopants": {"Ga": {"effective_coordination_number": 4.24, "oxygen_bond_angstrom": 1.886, "share_of_its_oxygens_on_Si": 0.19, "share_of_its_oxygens_on_Hf": 0.81}, "Gd": {"effective_coordination_number": 5.34, "oxygen_bond_angstrom": 2.283, "share_of_its_oxygens_on_Si": 0.44, "share_of_its_oxygens_on_Hf": 0.62}}, "Si_O_Si_bridges": 42, "oxygens_on_one_Si": 11, "O_O_bonds": 0}, "structure_from_the_learned_potentials": {"cell_angstrom": [10.5, 10.5, 29.0], "elements": "Si O Si O O O O O O Si O O Si O O O Si O O O Si O O O Si O O O O O Si O Si Si Si Si Si Si O O O O O Si Si O O O Si O O Si O Si Si O O Si O Si O O O O Si O O O O O Si O O Hf O O O O O O O O Hf Hf O Hf O O Hf O O O O O O O O O Hf Hf Hf Hf Hf Hf Hf O Hf O O O O O Hf Hf Hf Hf O O O Hf O O O Hf O O O Hf O O O O O Hf Hf O O O O Hf O Hf O O Gd Ga O Ga Gd O Gd O O Ga O O Ga O O O O O Gd O", "tags": "00101001100001000111111100000101000011100011011011010110011001000110111021122122111211212121211222121211122111121121221122221122221212211212122111111111111111111111", "positions_angstrom": [[4.132, 8.754, 5.965], [2.688, 8.373, 5.264], [2.273, 10.409, 15.23], [7.721, 10.191, 6.326], [8.041, 8.041, 12.519], [3.812, 10.216, 6.573], [1.936, 1.716, 6.084], [3.721, 3.201, 10.021], [0.933, 10.337, 18.319], [5.612, 3.394, 6.677], [0.353, 2.418, 8.174], [10.269, 0.332, 6.68], [8.254, 7.881, 8.501], [9.151, 2.7, 10.32], [8.756, 3.938, 7.936], [3.432, 5.638, 8.384], [9.342, 2.672, 8.767], [2.282, 1.197, 11.041], [2.325, 5.658, 11.838], [6.325, 3.187, 11.008], [4.242, 6.204, 14.41], [4.946, 5.302, 10.562], [8.516, 3.264, 12.666], [1.19, 6.159, 9.637], [0.407, 1.832, 6.635], [3.043, 1.366, 8.353], [9.001, 9.326, 8.484], [4.945, 4.82, 6.254], [0.233, 7.231, 5.585], [10.185, 6.725, 11.686], [9.237, 6.753, 6.023], [3.428, 7.409, 10.271], [8.638, 3.799, 6.309], [2.546, 6.866, 9.008], [3.883, 5.871, 6.828], [1.753, 7.31, 6.111], [0.852, 5.698, 11.152], [7.252, 4.191, 12.198], [7.097, 0.426, 11.671], [9.83, 2.774, 5.808], [2.514, 5.866, 5.933], [5.71, 3.415, 8.281], [2.258, 2.841, 13.256], [1.723, 1.504, 12.582], [7.04, 8.724, 6.107], [7.85, 5.486, 11.473], [2.137, 1.296, 16.201], [8.46, 1.379, 8.289], [5.177, 3.853, 9.83], [0.099, 1.682, 12.317], [4.424, 7.41, 6.853], [8.568, 6.946, 11.471], [5.634, 8.903, 5.303], [3.8, 6.206, 11.373], [9.827, 2.963, 11.75], [9.16, 6.843, 7.646], [8.917, 5.226, 5.596], [3.409, 1.607, 9.958], [8.119, 7.446, 10.005], [3.354, 1.25, 6.785], [6.888, 8.104, 7.629], [0.278, 4.227, 11.46], [7.098, 3.296, 6.012], [4.581, 2.198, 6.273], [8.854, 0.055, 7.439], [4.829, 1.015, 10.578], [6.425, 4.559, 13.467], [1.863, 7.658, 7.73], [5.496, 1.922, 13.224], [4.393, 6.568, 12.81], [5.878, 1.484, 11.757], [8.114, 7.74, 5.361], [9.205, 1.609, 23.682], [8.861, 1.004, 15.834], [8.03, 5.099, 20.076], [6.396, 1.607, 23.733], [9.206, 5.112, 23.68], [5.464, 8.357, 19.816], [1.466, 3.358, 21.921], [3.961, 8.608, 23.683], [5.042, 6.583, 17.787], [1.084, 5.064, 16.047], [1.44, 5.139, 18.35], [10.5, 10.356, 23.309], [0.146, 8.432, 19.61], [4.184, 3.339, 19.513], [3.956, 1.614, 23.678], [5.564, 3.324, 17.914], [7.833, 1.609, 22.21], [3.631, 9.424, 17.942], [3.997, 6.857, 21.724], [2.354, 7.022, 18.118], [9.211, 8.61, 23.683], [5.335, 1.656, 19.78], [2.932, 8.64, 20.175], [3.953, 5.112, 23.684], [6.395, 5.107, 23.734], [3.99, 3.365, 21.724], [6.892, 1.707, 18.365], [5.25, 6.858, 23.309], [6.644, 5.118, 18.363], [2.584, 5.11, 22.208], [9.462, 3.38, 19.676], [9.364, 6.819, 19.553], [4.074, 6.819, 19.541], [6.716, 3.359, 21.92], [0.002, 6.858, 23.305], [2.801, 3.473, 17.924], [8.195, 8.77, 19.93], [8.084, 1.654, 20.05], [0.132, 1.668, 19.845], [9.242, 3.357, 21.726], [1.553, 1.743, 18.319], [4.485, 8.297, 16.366], [7.832, 5.109, 22.209], [4.515, 10.192, 19.632], [9.245, 10.357, 21.725], [1.146, 5.109, 23.731], [7.765, 6.868, 18.233], [9.68, 10.335, 19.563], [1.145, 1.607, 23.736], [6.402, 8.61, 23.735], [6.719, 10.358, 21.917], [5.245, 3.359, 23.307], [0.273, 3.376, 18.005], [8.558, 10.31, 14.335], [6.721, 6.86, 21.923], [5.253, 10.357, 23.308], [1.469, 10.359, 21.921], [3.995, 10.355, 21.726], [7.065, 5.021, 16.265], [9.245, 6.86, 21.723], [2.851, 1.559, 19.856], [2.588, 8.61, 22.209], [2.582, 1.609, 22.21], [3.117, 7.099, 15.217], [2.778, 5.104, 19.987], [1.472, 6.86, 21.915], [10.304, 6.354, 17.764], [10.496, 3.357, 23.309], [0.107, 5.114, 19.909], [7.837, 8.609, 22.21], [1.152, 8.607, 23.732], [8.799, 0.439, 17.795], [5.832, 3.318, 15.044], [6.872, 8.556, 18.537], [9.062, 6.645, 15.333], [1.81, 8.752, 18.695], [9.339, 4.494, 16.339], [1.936, 0.295, 13.647], [0.667, 7.228, 15.812], [5.276, 5.08, 19.858], [1.171, 9.318, 15.709], [7.291, 6.882, 15.813], [4.019, 4.636, 14.854], [8.163, 3.53, 18.118], [7.88, 9.79, 12.81], [6.19, 10.33, 18.409], [7.115, 1.827, 16.169], [9.95, 2.58, 15.448], [3.797, 9.839, 15.298], [6.568, 8.479, 16.621], [2.127, 3.372, 15.286], [5.567, 6.976, 14.983]]}, "structure_after_r2SCAN": {"cell_angstrom": [10.5, 10.5, 29.0], "elements": "Si O Si O O O O O O Si O O Si O O O Si O O O Si O O O Si O O O O O Si O Si Si Si Si Si Si O O O O O Si Si O O O Si O O Si O Si Si O O Si O Si O O O O Si O O O O O Si O O Hf O O O O O O O O Hf Hf O Hf O O Hf O O O O O O O O O Hf Hf Hf Hf Hf Hf Hf O Hf O O O O O Hf Hf Hf Hf O O O Hf O O O Hf O O O Hf O O O O O Hf Hf O O O O Hf O Hf O O Gd Ga O Ga Gd O Gd O O Ga O O Ga O O O O O Gd O", "tags": "00101001100001000111111100000101000011100011011011010110011001000110111021122122111211212121211222121211122111121121221122221122221212211212122111111111111111111111", "positions_angstrom": [[4.132, 8.754, 5.965], [2.688, 8.373, 5.264], [2.611, 10.547, 15.086], [7.721, 10.191, 6.326], [8.023, 8.017, 12.489], [3.812, 10.216, 6.573], [1.936, 1.716, 6.084], [3.746, 3.171, 10.039], [1.344, 10.649, 18.099], [5.612, 3.394, 6.677], [0.353, 2.418, 8.174], [10.269, 0.332, 6.68], [8.254, 7.881, 8.501], [9.229, 2.802, 10.314], [8.756, 3.938, 7.936], [3.432, 5.638, 8.384], [9.342, 2.672, 8.767], [2.32, 1.03, 10.931], [2.403, 5.783, 11.843], [6.391, 3.198, 10.917], [4.516, 6.374, 14.174], [4.969, 5.314, 10.467], [8.538, 3.246, 12.647], [1.221, 6.126, 9.645], [0.407, 1.832, 6.635], [3.043, 1.366, 8.353], [9.001, 9.326, 8.484], [4.945, 4.82, 6.254], [0.233, 7.231, 5.585], [10.246, 6.803, 11.66], [9.237, 6.753, 6.023], [3.466, 7.475, 10.188], [8.638, 3.799, 6.309], [2.546, 6.866, 9.008], [3.883, 5.871, 6.828], [1.753, 7.31, 6.111], [0.906, 5.741, 11.186], [7.315, 4.199, 12.077], [7.195, 0.451, 11.608], [9.83, 2.774, 5.808], [2.514, 5.866, 5.933], [5.71, 3.415, 8.281], [2.472, 2.806, 12.936], [1.803, 1.459, 12.444], [7.04, 8.724, 6.107], [8.025, 5.434, 11.342], [2.51, 1.456, 15.976], [8.46, 1.379, 8.289], [5.189, 3.841, 9.812], [0.18, 1.69, 12.218], [4.424, 7.41, 6.853], [8.617, 6.944, 11.448], [5.634, 8.903, 5.303], [3.878, 6.279, 11.269], [9.89, 3.0, 11.763], [9.16, 6.843, 7.646], [8.917, 5.226, 5.596], [3.462, 1.571, 9.936], [8.122, 7.47, 10.004], [3.354, 1.25, 6.785], [6.888, 8.104, 7.629], [0.338, 4.293, 11.601], [7.098, 3.296, 6.012], [4.581, 2.198, 6.273], [8.854, 0.055, 7.439], [4.904, 1.012, 10.534], [6.459, 4.698, 13.266], [1.863, 7.658, 7.73], [5.613, 1.996, 13.152], [4.588, 6.763, 12.586], [5.96, 1.493, 11.706], [8.114, 7.74, 5.361], [9.56, 1.857, 23.232], [9.219, 1.169, 15.48], [8.37, 5.352, 19.638], [6.751, 1.855, 23.282], [9.56, 5.36, 23.229], [5.806, 8.595, 19.4], [1.821, 3.606, 21.47], [4.316, 8.856, 23.233], [5.393, 6.856, 17.404], [1.408, 5.266, 15.649], [1.779, 5.371, 17.948], [10.855, 10.604, 22.858], [0.476, 8.642, 19.048], [4.526, 3.589, 19.102], [4.311, 1.862, 23.228], [5.9, 3.558, 17.48], [8.188, 1.857, 21.759], [4.017, 9.652, 17.527], [4.352, 7.105, 21.273], [2.701, 7.212, 17.726], [9.566, 8.858, 23.232], [5.668, 1.893, 19.329], [3.256, 8.884, 19.717], [4.308, 5.36, 23.233], [6.75, 5.355, 23.283], [4.346, 3.613, 21.273], [7.243, 1.931, 17.989], [5.605, 7.106, 22.858], [6.989, 5.363, 17.983], [2.939, 5.357, 21.757], [9.8, 3.64, 19.258], [9.712, 7.063, 19.109], [4.384, 7.068, 19.132], [7.071, 3.607, 21.469], [0.358, 7.106, 22.854], [3.134, 3.715, 17.542], [8.556, 9.001, 19.518], [8.429, 1.899, 19.627], [0.448, 1.95, 19.479], [9.597, 3.605, 21.275], [1.884, 2.027, 18.02], [4.861, 8.515, 15.996], [8.188, 5.357, 21.758], [4.877, 10.409, 19.226], [9.6, 10.605, 21.274], [1.501, 5.357, 23.28], [8.103, 7.103, 17.792], [10.068, 10.564, 19.182], [1.5, 1.855, 23.286], [6.757, 8.858, 23.284], [7.074, 10.605, 21.466], [5.6, 3.607, 22.856], [0.599, 3.621, 17.6], [8.932, 10.316, 14.108], [7.076, 7.108, 21.472], [5.608, 10.605, 22.857], [1.824, 10.607, 21.47], [4.35, 10.603, 21.275], [7.37, 5.228, 15.907], [9.6, 7.108, 21.272], [3.2, 1.874, 19.516], [2.943, 8.858, 21.758], [2.937, 1.857, 21.759], [3.438, 7.347, 14.936], [3.125, 5.343, 19.567], [1.827, 7.108, 21.464], [10.614, 6.525, 17.33], [10.851, 3.605, 22.859], [0.448, 5.37, 19.49], [8.192, 8.857, 21.76], [1.507, 8.855, 23.281], [9.212, 0.646, 17.409], [6.022, 3.485, 14.968], [7.23, 8.792, 18.126], [9.372, 6.768, 14.878], [2.172, 9.002, 18.135], [9.657, 4.66, 15.924], [1.966, 0.295, 13.57], [0.969, 7.397, 15.392], [5.609, 5.317, 19.432], [1.655, 9.428, 15.791], [7.623, 7.076, 15.419], [4.203, 4.838, 14.622], [8.476, 3.756, 17.728], [8.007, 9.798, 12.717], [6.56, 10.56, 18.008], [7.513, 2.012, 15.821], [10.37, 2.704, 15.062], [4.143, 10.048, 14.917], [6.933, 8.723, 16.176], [2.371, 3.484, 14.959], [5.874, 7.136, 14.66]]}, "run_times": ["melt and quench of 2 cells with the learned potential PET-MAD, 64 runs (164 atoms): 2,057 to 6,006 s each on 4 vCPUs (AMD EPYC, Intel Xeon).", "r²SCAN relaxation in VASP, 128 runs (164 atoms): 803 to 10,857 s each on 16 vCPUs (AMD EPYC, Intel Xeon).", "HSE06 single point in VASP, 4 runs (164 atoms): 1,574 to 2,315 s each on 16 vCPUs (AMD EPYC, Intel Xeon)."]}